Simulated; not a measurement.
{"formula": "Ba5P4", "space_group": "Pnma", "property": "effective masses", "method": {"name": "r²SCAN+rVV10 without spin–orbit coupling or phonons, as the bare bands' conductivity masses, averaged over each edge's carriers at 300 K", "program": "The DFT code and BoltzTraP2 26.3.1", "known_error": "In our tests against HSE06 with spin–orbit coupling, r²SCAN's mean masses were 8% off for the electrons of 12 semiconductors and 13% off for the holes of nine, which were mostly too light."}, "notes": ["A carrier's mass is the harmonic mean over directions.", "The distance to the next band is the least at one k-point, among the states within 0.1 eV of the edge.", "Coordinates of k are in the reciprocal axes of the conventional cell.", "The remaining notes are on the crystal's structure and ground state.", "The gap in r²SCAN+rVV10 is typically 20 to 30% too narrow, by our tests."], "structure": {"cell": {"a": 8.346, "b": 16.501, "c": 8.432}, "sites": [["Ba", "4c", 0.2398, 0.25, 0.0075], ["Ba", "8d", 0.0618, 0.1012, 0.6721], ["Ba", "8d", 0.0991, 0.6041, 0.844], ["P", "4c", 0.1366, 0.25, 0.4154], ["P", "4c", 0.332, 0.25, 0.6071], ["P", "8d", 0.2416, 0.0521, 0.0139]], "relaxed_in": "r²SCAN+rVV10", "starting_structure": "a measured one from the Crystallography Open Database"}, "values": {"electron_mass_mₑ": 2.9, "electron_masses_by_direction_mₑ": {"along a": 1.7, "along c": 2.9, "along b": 10}, "electron_density_of_states_mass_mₑ": 6.6, "effective_density_of_conduction_states_at_300_K_per_cm3": 4.2e+20, "conduction_bottom_at": "near k = (0.47, 0, 0)", "distance_to_the_next_conduction_band_eV": 0.0, "hole_mass_mₑ": 1.0, "hole_masses_by_direction_mₑ": {"along c": 0.55, "along a": 0.97, "along b": 7.0}, "hole_density_of_states_mass_mₑ": 1.3, "effective_density_of_valence_states_at_300_K_per_cm3": 3.7e+19, "valence_top_at": "Γ", "distance_to_the_next_valence_band_eV": 0.0}, "ground_state": {"method": "r²SCAN+rVV10", "program": "dft", "energy_above_hull_meV_per_atom": 0, "magnetic_order": "none"}, "run_times": {"this_property": ["r²SCAN+rVV10 single point with band energies, 7 runs (36 atoms, 8 k-points): from 13 s (bands at 1 k-point) to 2.5 min (bands at 320 k-points) on 16 vCPUs (AMD EPYC), summing to 10 min.", "BoltzTraP2, band interpolation and Boltzmann transport (36 atoms, 16 bands, 570 irreducible k-points): 8 s on 4 vCPUs (AMD EPYC).", "Together these used 2.7 vCPU-hours."]}}